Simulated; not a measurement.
{"formula": "C2H4N12", "space_group": "P2_1/c", "property": "band gap under pressure", "method": {"name": "r²SCAN+rVV10, from cells of slightly less and more volume with the shape and atoms relaxed, at 0 K", "program": "dft", "known_error": "In our tests of r²SCAN on nine mostly stiff crystals without moments, the gap's dE/d ln V was on average 1.0 eV from the measured one and its dE/dP 7 meV per GPa, though a soft crystal's error per GPa can be many times that."}, "notes": ["Its molecules, chains or layers are only weakly bound to one another, so the modulus, and any slope per GPa, is rough.", "The remaining notes are on the crystal's structure and ground state.", "In a crystal of molecules, the gap in r²SCAN+rVV10 was typically 35 to 45% narrower than by G₀W₀ in our tests."], "caution": "Some of these results are doubtful; see the notes after them.", "structure": {"cell": {"a": 6.352, "b": 5.583, "c": 12.407, "beta": 121.6}, "sites": [["C", "4e", 0.1602, 0.2495, 0.0848], ["H", "4e", 0.0687, 0.027, 0.789], ["H", "4e", 0.2731, 0.2488, 0.3519], ["N", "4e", 0.0161, 0.0475, 0.0499], ["N", "4e", 0.1275, 0.1831, 0.7699], ["N", "4e", 0.2088, 0.1282, 0.6893], ["N", "4e", 0.2712, 0.1398, 0.5332], ["N", "4e", 0.3496, 0.5585, 0.2024], ["N", "4e", 0.3847, 0.549, 0.1074]], "relaxed_in": "r²SCAN+rVV10", "starting_structure": "a measured one from the Crystallography Open Database"}, "values": {"gap_slope_with_pressure_meV_per_GPa": -111, "gap_slope_with_log_volume_eV": 1.61, "least_direct_gap_slope_with_log_volume_eV": null, "hydrostatic_bulk_modulus_GPa": 14.5}, "ground_state": {"method": "r²SCAN+rVV10", "program": "dft", "energy_above_hull_meV_per_atom": 494, "band_gap_eV": 2.1, "magnetic_order": "none"}, "notes_on_the_results": {"notes": ["With 2% less and more volume (steps of 0.02 in ln V), and the shape and atoms relaxed, the pressure changes by +0.31 and −0.27 GPa, which is a bulk modulus of 14.5 GPa. Each 1% of volume changes a by 0.22%, b by 0.22% and c by 0.32%, and the angles too.", "The r²SCAN+rVV10 gap changes by −34 meV when squeezed and by +31 meV when stretched, so dE/d ln V is 1.61 eV and dE/dP is −110.7 meV per GPa.", "The least direct gap changes by −25 meV when squeezed and by +12 meV when stretched. Those make no single slope. The squeezed side alone gives a dE/d ln V of 1.26 eV and the stretched side 0.59, and neither counts as a result."]}, "run_times": {"this_property": ["r²SCAN+rVV10 relaxation in a fixed cell, 9 runs (36 atoms, 96 k-points): from 13 s (1 step) to 59 s (9 steps) on 16 vCPUs (Intel Xeon), summing to 5.5 min.", "r²SCAN+rVV10 single point with band energies, 3 runs (36 atoms): from 6 s (24 k-points, bands at 36 k-points) to 15 s (36 k-points, bands at 47 k-points) on 16 vCPUs, summing to 30 s.", "Together these used 95 vCPU-minutes."]}}